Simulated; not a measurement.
{"formula": "RbPbTaS4", "space_group": "P2_1/m", "property": "electric field gradients and quadrupole couplings", "method": {"name": "r²SCAN+rVV10", "program": "dft", "known_error": "In our tests on 74 crystals, 83 quadrupole couplings of various elements lay typically 10% from the measured ones, and within 25% four times in five, though small ones can be far off."}, "notes": ["The gradients are for atoms at rest. Vzz is the tensor's principal value of largest size. A coupling is the size of eQVzz/h, for the isotope's tabulated quadrupole moment Q (Stone, IAEA, INDC(NDS)-0833, 2021). A site's number counts its element's sites in the structure's order.", "Spin–orbit coupling is left out, which can move the gradients at and beside Pb and Ta. In our tests it moved some heavy elements' by next to nothing, and Bi's in Bi₂Se₃ by over half.", "We haven't compared a gradient at Pb with measurement, so the known error doesn't cover it.", "The remaining notes are on the crystal's structure and ground state.", "The gap in r²SCAN+rVV10 is typically 20 to 30% too narrow, by our tests.", "With spin–orbit coupling a gap in r²SCAN+rVV10 is usually too narrow, so it needn't be nearer the real one than the gap without."], "structure": {"cell": {"a": 6.952, "b": 6.959, "c": 8.859, "beta": 107.42}, "sites": [["Rb", "2e", 0.228, 0.25, 0.4364], ["Pb", "2e", 0.2593, 0.25, 0.9472], ["Ta", "2e", 0.7138, 0.25, 0.8178], ["S", "2e", 0.9084, 0.25, 0.6528], ["S", "2e", 0.9149, 0.25, 0.0721], ["S", "4f", 0.4984, 0.0059, 0.2235]], "relaxed_in": "r²SCAN+rVV10", "starting_structure": "a calculated one from the Alexandria database"}, "values": {"sites": {"Rb": {"Vzz_1e21_V_per_m2": -1.25, "asymmetry": 0.69, "Vzz_axis": "along c", "isotope": "87Rb", "quadrupole_coupling_size_MHz": 4.05, "highest_NQR_line_MHz": 2.18}, "Pb": {"Vzz_1e21_V_per_m2": 19.8, "asymmetry": 0.26}, "Ta": {"Vzz_1e21_V_per_m2": -8.35, "asymmetry": 0.54, "isotope": "181Ta", "quadrupole_coupling_size_MHz": 640, "highest_NQR_line_MHz": 133}, "S1": {"Vzz_1e21_V_per_m2": 3.68, "asymmetry": 0.32, "isotope": "33S", "quadrupole_coupling_size_MHz": 6.17, "highest_NQR_line_MHz": 3.14}, "S2": {"Vzz_1e21_V_per_m2": 3.33, "asymmetry": 0.66, "isotope": "33S", "quadrupole_coupling_size_MHz": 5.59, "highest_NQR_line_MHz": 2.99}, "S3": {"Vzz_1e21_V_per_m2": -2.81, "asymmetry": 0.33, "isotope": "33S", "quadrupole_coupling_size_MHz": 4.72, "highest_NQR_line_MHz": 2.4}}}, "ground_state": {"method": "r²SCAN+rVV10", "program": "dft", "energy_above_hull_meV_per_atom": 18, "magnetic_order": "none"}, "run_times": {"this_property": ["r²SCAN+rVV10 single point with electric field gradients (14 atoms, 96 k-points): 26 s on 16 vCPUs (Intel Xeon)."]}}